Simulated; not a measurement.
{"formula": "ScNiRuSi2", "space_group": "I-4m2", "property": "electric field gradients and quadrupole couplings", "method": {"name": "r²SCAN", "program": "our DFT code", "known_error": "In our tests on 74 crystals, 83 quadrupole couplings of various elements lay typically 10% from the measured ones, and within 25% four times in five, though small ones can be far off."}, "notes": ["The gradients are for atoms at rest. Vzz is the tensor's principal value of largest size. A coupling is the size of eQVzz/h, for the isotope's tabulated quadrupole moment Q (Stone, IAEA, INDC(NDS)-0833, 2021).", "The gradient at Ni is less sure than the known error says. In our repeats of gradients over 0.3 × 10²¹ V/m² that passed our other checks, our DFT code's and VASP's sizes differed by over a quarter at 17 of 48 sites of Ni and 12 of 44 of Ir, against 4% of all others."], "caution": "Some of these results are doubtful; see the notes after them.", "values": {"sites": {"Sc": {"Vzz_1e21_V_per_m2": -1.17, "asymmetry": 0.0, "Vzz_axis": "along c", "isotope": "45Sc", "quadrupole_coupling_size_MHz": 6.24, "highest_NQR_line_MHz": 1.34}, "Ni": {"Vzz_1e21_V_per_m2": -0.04}, "Ru": {"Vzz_1e21_V_per_m2": -1.16, "asymmetry": 0.0, "isotope": "101Ru", "quadrupole_coupling_size_MHz": 12.9, "highest_NQR_line_MHz": 3.88}, "Si": {"Vzz_1e21_V_per_m2": -1.67, "asymmetry": 0.62}}}, "structure": {"cell": {"a": 3.86, "c": 9.806}, "sites": [["Sc", "2a", 0, 0, 0], ["Ni", "2c", 0, 0.5, 0.25], ["Ru", "2d", 0, 0.5, 0.75], ["Si", "4e", 0, 0, 0.3798]], "relaxed_in": "r²SCAN", "starting_structure": "a calculated one from the Alexandria database"}, "ground_state": {"method": "r²SCAN", "program": "our DFT code", "energy_above_hull_meV_per_atom": 32, "magnetic_order": "none"}, "notes_on_the_results": {"notes": ["At Ni, Ru and Si, a coarser mesh of k-points may change the gradient by up to a quarter, or by 0.04 × 10²¹ V/m² where it is small.", "At Ni the asymmetry comes out as 0.00, and 61Ni's coupling and highest NQR line as 0.154 and 0.077 MHz. Only Vzz is given as a value, and it shows only that the gradient is near zero, since in a metal so small a one may be mostly the k-mesh's noise."]}, "run_times": {"this_property": ["Our DFT code, r²SCAN single point with electric field gradients, 2 runs (5 atoms): 27 s (3,087 k-points) and 43 s (5,400 k-points) on 4 vCPUs (AMD EPYC)."]}}